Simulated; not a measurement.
{"material": "amorphous SiO₂/largely crystalline HfO₂ with an oxide layer of Ge, at 3.6×10¹⁴ cations/cm²", "family": "thinner and thicker dipole layers between amorphous silica and largely crystalline hafnia", "design": {"dopant": "Ge", "codopant": null, "share": 50, "cations": 4}, "added_cations_1e14_per_cm2": {"Ge": 3.63}, "method": "Learned potentials made this structure. NEP89 quenched the two films, and PET-MAD relaxed them, and then, with every mass set to 25 u, melted the middle of the stack at 5000 K, held it at 3200 K for 4.5 ps, cooled it to 1400 K in 9 ps and then to 100 K, and relaxed it. r²SCAN at 500 eV (PAW, Γ point, dipole correction) then relaxed it for up to 12 steps, towards 0.12 eV/Å. Atoms tagged 0 stayed where the potentials put them, and those tagged 2 moved as one body. The undoped stacks' and crystalline oxides' values were calculated beforehand in the DFT code, with the same PAW files. A threshold shift is the vacuum step of a blank, which is the same stack with a layer of HfO₂, less this stack's. The blank's layer has as many cations as this one. What HSE06 adds to the blank is taken from a blank with eight. No cell was tested for whether bonds still join the silica to the hafnia.", "check_against_measurements": "At this dose the method failed its check. With La, Al and Y, mean shifts from the blank were 0.165 V off, where predicting no shift gives 0.166, though the three came out in the measured order. From the stack with no layer, which wasn't the check's zero, they were 0.05 V off. The measured values were interpolated or scaled from other doses, and the other elements and quantities are unchecked at this one. No measured shift was compared for Ge.", "limits": "There is no silicon channel, gate metal or fixed charge, and the layer was put at the interface by hand. The potentials have no explicit long-range electrostatics. PET-MAD's energies favour large dipoles more than r²SCAN's do, so it probably exaggerates differences between layers. The slab's free faces can set its gap. The melt's height is fixed by an assumed volume for each oxide, which the added thickness mostly repeats.", "note": "This is one small glass. Its step scatters from glass to glass by 0.6 to 1.2 V, depending on the layer, so only the mean of many is a prediction. A state's shares are as the DFT code divides it among the atoms, and another division would give other shares.", "zero_of_the_shifts": "The blank only adds HfO₂ to HfO₂, which should shift nothing, yet its vacuum step lies 0.21 ± 0.05 V from that of the stack with no layer, for an unknown cause. So the zero of these shifts is unsure by about that much, and those from the blank were mostly more negative than the measured ones.", "threshold_shift_of_all_cells_V": {"mean": 0.013, "standard_error": 0.075, "cells": 125, "mean_from_the_stack_with_no_layer": 0.232}, "r2SCAN": {"vacuum_step_hafnia_less_silica_eV": -1.015, "slab_gap_eV": 4.023, "highest_filled_state_shares": {"O": 0.95, "Si": 0.02, "Hf": 0.02, "Ge": 0.01}, "lowest_empty_state_shares": {"O": 0.55, "Si": 0.04, "Hf": 0.24, "Ge": 0.17}, "threshold_shift_V": -0.214, "largest_force_left_eV_per_angstrom": 0.06, "dopants": {"Ge": {"effective_coordination_number": 4.17, "oxygen_bond_angstrom": 1.779, "share_of_its_oxygens_on_Si": 0.13, "share_of_its_oxygens_on_Hf": 0.87}}, "Si_O_Si_bridges": 44, "oxygens_on_one_Si": 8, "O_O_bonds": 0}, "structure_from_the_learned_potentials": {"cell_angstrom": [10.5, 10.5, 28.0], "elements": "O Si Si O O O Si O O O O Si O Si Si O Si Si O O O Si Si O O O O O O O O O Si O O O Si Si O O O Si O O O O Si O Si O Si O O O O Si O O Si Si O O Si Si O O Si O Si O O O Hf O O Hf O O Hf O O O Hf Hf Hf O O Hf O O Hf O O Hf O O O Hf O O O O O O Hf Hf O O O O O O O O O O O Hf Hf O O O O O O Hf Hf O O Hf O O Hf Hf Hf O O O O Hf O Hf Hf Hf O O O Ge O O O O Ge Ge Ge O", "tags": "110111100111101011111011101101111001010000000011000001100111110010010000122122112221122122111222111111122111211212221221112122122211222221111221111111111111", "positions_angstrom": [[1.522, 2.506, 9.689], [1.573, 7.992, 9.47], [0.545, 3.571, 8.927], [0.603, 2.776, 12.036], [10.157, 4.431, 9.96], [8.599, 2.674, 11.007], [4.729, 1.77, 11.721], [4.433, 6.752, 5.34], [5.133, 9.379, 5.836], [8.707, 8.913, 10.322], [4.84, 5.459, 9.566], [9.366, 7.558, 10.854], [9.32, 2.088, 13.438], [8.955, 9.348, 6.977], [4.811, 9.222, 12.043], [5.259, 4.156, 5.396], [9.915, 8.631, 13.613], [5.534, 7.227, 14.361], [0.777, 9.125, 12.859], [5.086, 1.488, 10.182], [9.02, 4.897, 12.196], [8.358, 6.497, 8.23], [1.934, 9.585, 11.875], [6.329, 0.24, 14.567], [2.041, 6.999, 16.989], [4.256, 7.725, 7.778], [8.592, 6.462, 9.888], [10.277, 7.916, 15.02], [6.817, 6.023, 8.154], [4.707, 0.312, 12.481], [9.293, 7.583, 12.469], [5.579, 8.086, 12.93], [5.827, 0.188, 9.57], [9.848, 2.943, 7.953], [9.446, 10.3, 8.191], [3.272, 8.773, 12.26], [4.066, 5.213, 5.774], [1.921, 2.168, 11.24], [5.896, 3.523, 7.807], [5.955, 1.586, 5.881], [10.474, 4.151, 5.664], [6.244, 3.152, 6.261], [1.408, 8.662, 8.014], [2.59, 8.597, 5.773], [10.284, 9.016, 6.051], [8.441, 7.936, 7.551], [8.682, 4.283, 10.718], [9.863, 0.576, 10.896], [6.064, 0.06, 6.495], [7.864, 3.404, 6.074], [1.165, 8.214, 6.481], [2.559, 4.74, 5.327], [1.379, 4.453, 7.83], [7.411, 0.486, 9.687], [1.973, 0.693, 11.861], [1.242, 4.994, 6.278], [0.971, 6.608, 6.31], [2.595, 6.739, 9.446], [9.671, 1.879, 11.853], [8.897, 10.383, 9.738], [5.39, 9.374, 10.491], [7.216, 4.32, 9.997], [9.262, 3.897, 6.738], [3.867, 6.323, 8.567], [1.874, 9.326, 10.288], [5.434, 0.229, 7.994], [4.122, 8.143, 6.18], [0.349, 7.34, 10.274], [6.134, 4.733, 8.868], [9.126, 5.378, 7.38], [7.634, 10.082, 6.338], [3.843, 5.244, 7.373], [3.836, 2.628, 17.211], [5.594, 7.793, 20.857], [5.593, 0.016, 20.663], [10.17, 4.212, 13.651], [9.093, 7.793, 20.855], [7.345, 5.307, 22.618], [4.168, 7.938, 16.908], [4.213, 4.361, 13.893], [9.096, 0.016, 20.664], [0.343, 2.866, 22.668], [9.094, 4.014, 22.245], [9.273, 5.066, 18.579], [8.12, 0.982, 14.775], [3.843, 5.307, 22.618], [9.092, 2.542, 20.855], [7.271, 4.769, 15.925], [3.843, 8.115, 22.67], [7.343, 2.865, 22.673], [9.168, 0.162, 18.34], [0.277, 1.165, 19.064], [8.766, 6.366, 16.967], [9.095, 9.263, 22.247], [0.344, 8.115, 22.67], [0.344, 0.058, 22.62], [2.252, 1.494, 16.999], [2.12, 5.339, 18.308], [8.688, 8.719, 17.761], [3.611, 9.351, 18.278], [7.577, 4.17, 17.978], [6.532, 5.955, 14.42], [3.611, 9.563, 15.631], [0.342, 5.308, 22.618], [2.094, 4.013, 22.244], [0.083, 7.723, 16.994], [2.738, 4.421, 16.432], [8.838, 0.927, 16.554], [7.343, 0.056, 22.62], [3.882, 1.318, 19.044], [6.934, 2.975, 14.876], [9.095, 5.267, 20.66], [4.019, 6.503, 18.736], [2.094, 0.016, 20.663], [5.594, 5.267, 20.662], [5.594, 2.542, 20.858], [7.328, 0.823, 18.987], [5.594, 4.014, 22.245], [7.343, 6.678, 21.144], [5.399, 3.948, 16.716], [3.735, 3.974, 18.734], [0.466, 4.185, 18.2], [2.094, 2.541, 20.855], [6.104, 6.327, 17.016], [3.844, 2.866, 22.671], [3.843, 1.427, 21.146], [5.539, 5.032, 18.512], [7.344, 8.115, 22.672], [2.093, 5.267, 20.662], [2.094, 9.263, 22.246], [0.566, 9.5, 17.7], [6.001, 8.65, 18.003], [0.343, 6.677, 21.144], [5.594, 9.263, 22.247], [0.342, 1.427, 21.145], [2.093, 7.793, 20.854], [3.844, 0.057, 22.621], [3.375, 2.701, 11.642], [9.152, 4.378, 15.227], [2.038, 0.212, 18.426], [8.953, 9.901, 13.882], [7.343, 1.427, 21.146], [3.843, 6.678, 21.144], [5.466, 10.462, 18.63], [4.142, 1.918, 14.917], [5.784, 8.264, 15.556], [7.37, 6.482, 19.131], [7.367, 7.517, 17.673], [0.264, 6.627, 18.909], [5.273, 1.02, 16.942], [3.936, 6.736, 14.932], [5.798, 2.636, 12.539], [5.317, 3.048, 14.178], [2.993, 5.172, 14.854], [4.797, 0.269, 15.362], [1.448, 5.052, 14.019]]}, "structure_after_r2SCAN": {"cell_angstrom": [10.5, 10.5, 28.0], "elements": "O Si Si O O O Si O O O O Si O Si Si O Si Si O O O Si Si O O O O O O O O O Si O O O Si Si O O O Si O O O O Si O Si O Si O O O O Si O O Si Si O O Si Si O O Si O Si O O O Hf O O Hf O O Hf O O O Hf Hf Hf O O Hf O O Hf O O Hf O O O Hf O O O O O O Hf Hf O O O O O O O O O O O Hf Hf O O O O O O Hf Hf O O Hf O O Hf Hf Hf O O O O Hf O Hf Hf Hf O O O Ge O O O O Ge Ge Ge O", "tags": "110111100111101011111011101101111001010000000011000001100111110010010000122122112221122122111222111111122111211212221221112122122211222221111221111111111111", "positions_angstrom": [[1.553, 2.518, 9.634], [1.608, 8.017, 9.472], [0.545, 3.571, 8.927], [0.689, 2.884, 11.977], [10.184, 4.479, 9.935], [8.647, 2.763, 11.004], [4.787, 1.972, 11.627], [4.433, 6.752, 5.34], [5.133, 9.379, 5.836], [8.662, 8.995, 10.319], [4.841, 5.46, 9.565], [9.351, 7.649, 10.845], [9.44, 2.29, 13.401], [8.955, 9.348, 6.977], [4.873, 9.435, 12.022], [5.259, 4.156, 5.396], [9.924, 8.846, 13.514], [5.638, 7.502, 14.279], [0.784, 9.272, 12.723], [5.122, 1.649, 10.092], [9.058, 5.021, 12.156], [8.358, 6.497, 8.23], [2.017, 9.685, 11.823], [6.378, 0.546, 14.436], [2.12, 7.42, 16.864], [4.256, 7.725, 7.778], [8.617, 6.515, 9.882], [10.34, 8.217, 14.933], [6.817, 6.023, 8.154], [4.768, 0.535, 12.419], [9.283, 7.724, 12.462], [5.714, 8.326, 12.848], [5.858, 0.319, 9.545], [9.848, 2.943, 7.953], [9.446, 10.3, 8.191], [3.359, 8.96, 12.335], [4.066, 5.213, 5.774], [1.988, 2.265, 11.182], [5.896, 3.523, 7.807], [5.955, 1.586, 5.881], [10.474, 4.151, 5.664], [6.244, 3.152, 6.261], [1.408, 8.662, 8.014], [2.59, 8.597, 5.773], [10.284, 9.016, 6.051], [8.441, 7.936, 7.551], [8.706, 4.368, 10.701], [9.893, 0.672, 10.861], [6.064, 0.06, 6.495], [7.864, 3.404, 6.074], [1.165, 8.214, 6.481], [2.559, 4.74, 5.327], [1.379, 4.453, 7.83], [7.441, 0.616, 9.656], [2.063, 0.786, 11.759], [1.242, 4.994, 6.278], [0.971, 6.608, 6.31], [2.578, 6.721, 9.433], [9.756, 1.993, 11.818], [8.903, 10.458, 9.73], [5.407, 9.534, 10.465], [7.237, 4.362, 9.989], [9.262, 3.897, 6.738], [3.867, 6.323, 8.567], [2.056, 9.328, 10.256], [5.434, 0.229, 7.994], [4.122, 8.143, 6.18], [0.348, 7.47, 10.294], [6.134, 4.733, 8.868], [9.126, 5.378, 7.38], [7.634, 10.082, 6.338], [3.843, 5.244, 7.373], [3.903, 3.028, 17.061], [5.661, 8.262, 20.686], [5.66, 0.486, 20.492], [10.266, 4.399, 13.587], [9.16, 8.262, 20.684], [7.412, 5.776, 22.447], [4.205, 8.327, 16.776], [4.329, 4.713, 13.715], [9.163, 0.485, 20.493], [0.41, 3.335, 22.497], [9.161, 4.483, 22.074], [9.335, 5.497, 18.432], [8.17, 1.245, 14.656], [3.91, 5.776, 22.447], [9.159, 3.011, 20.684], [7.361, 5.07, 15.811], [3.91, 8.584, 22.499], [7.41, 3.334, 22.502], [9.233, 0.555, 18.213], [0.338, 1.609, 18.888], [8.832, 6.744, 16.802], [9.162, 9.732, 22.076], [0.411, 8.584, 22.499], [0.412, 0.527, 22.45], [2.326, 1.886, 16.802], [2.202, 5.754, 18.162], [8.735, 9.117, 17.588], [3.66, 9.778, 18.114], [7.649, 4.555, 17.897], [6.637, 6.232, 14.312], [3.687, 9.906, 15.456], [0.41, 5.777, 22.447], [2.161, 4.482, 22.074], [0.147, 8.13, 16.894], [2.838, 4.816, 16.276], [8.883, 1.28, 16.42], [7.41, 0.525, 22.449], [3.952, 1.754, 18.868], [7.012, 3.288, 14.716], [9.162, 5.736, 20.49], [4.095, 6.921, 18.588], [2.162, 0.485, 20.492], [5.661, 5.736, 20.491], [5.661, 3.011, 20.687], [7.385, 1.234, 18.819], [5.661, 4.483, 22.074], [7.41, 7.147, 20.974], [5.507, 4.271, 16.599], [3.796, 4.392, 18.585], [0.546, 4.629, 18.065], [2.161, 3.01, 20.684], [6.189, 6.654, 16.874], [3.911, 3.335, 22.5], [3.91, 1.896, 20.975], [5.619, 5.418, 18.379], [7.411, 8.584, 22.501], [2.16, 5.736, 20.491], [2.161, 9.732, 22.075], [0.613, 9.923, 17.565], [6.04, 9.035, 17.858], [0.41, 7.146, 20.973], [5.662, 9.732, 22.076], [0.409, 1.896, 20.974], [2.16, 8.262, 20.683], [3.911, 0.526, 22.45], [3.414, 2.865, 11.573], [9.257, 4.634, 15.151], [2.089, 0.647, 18.26], [8.978, 10.136, 13.749], [7.41, 1.896, 20.976], [3.91, 7.147, 20.973], [5.529, 10.862, 18.464], [4.2, 2.283, 14.726], [5.892, 8.567, 15.45], [7.453, 6.93, 18.968], [7.408, 7.912, 17.472], [0.318, 7.069, 18.763], [5.323, 1.392, 16.766], [4.034, 7.051, 14.807], [5.867, 2.886, 12.373], [5.409, 3.382, 13.991], [3.086, 5.501, 14.671], [4.834, 0.645, 15.195], [1.539, 5.312, 13.859]]}, "run_times": ["melt and quench of 2 cells with the learned potential PET-MAD, 64 runs (156 atoms): 2,518 to 5,607 s each on 4 vCPUs (AMD EPYC, Intel Xeon).", "r²SCAN relaxation, 128 runs (156 atoms): 89 to 1,239 s each on 16 vCPUs (AMD EPYC, Intel Xeon).", "HSE06 single point, 3 runs (156 atoms): 444 to 1,556 s each on 16 vCPUs (AMD EPYC, Intel Xeon)."]}